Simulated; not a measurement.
{"formula": "Pd2Pt2Au3", "space_group": "C2/m", "property": "Mössbauer parameters", "of": {"nucleus": "197Au"}, "method": {"name": "r²SCAN", "program": "dft", "known_error": "Those of linear gold(I) were 11 to 38% too small, and those of square-planar gold(III) up to 1.9 mm/s off, most of all where the measured one is near zero."}, "notes": ["Spin–orbit coupling is left out, which can move the gradients at and beside Pt and Au. In our tests it moved some heavy elements' by next to nothing, and Bi's in Bi₂Se₃ by over half."], "values": {"sites": {"Au1": {"isomer_shift_mm_per_s": null, "quadrupole_splitting_mm_per_s": -0.18, "Vzz_1e21_V_per_m2": -1.65, "asymmetry": 0.28, "Vzz_axis": "towards a neighbouring Pt"}, "Au2": {"isomer_shift_mm_per_s": null, "quadrupole_splitting_mm_per_s": -0.16, "Vzz_1e21_V_per_m2": -1.46, "asymmetry": 0.29, "Vzz_axis": "along its bonds to Pd and Pt"}}}, "structure": {"cell": {"a": 8.874, "b": 3.971, "c": 6.472, "beta": 99.28}, "sites": [["Pd", "4i", 0.4299, 0, 0.2931], ["Pt", "4i", 0.1429, 0, 0.4341], ["Au", "2a", 0, 0, 0], ["Au", "4i", 0.2861, 0, 0.8533]], "relaxed_in": "r²SCAN", "starting_structure": "a calculated one from the Alexandria database"}, "ground_state": {"method": "r²SCAN", "program": "dft", "energy_above_hull_meV_per_atom": 45, "magnetic_order": "none"}, "notes_on_the_results": {"notes": ["The parameters are for atoms at rest. Velocities are for the γ ray of 77.3 keV. The splitting has the sign of eQVzz, for the ground level's tabulated quadrupole moment Q of +547 mb (Stone, IAEA, INDC(NDS)-0833, 2021). A site's number counts its element's sites in the structure's order.", "At Au1 the isomer shift comes out as −0.39 mm/s.", "At Au2 the isomer shift comes out as −0.19 mm/s.", "By Löwdin's projections in the DFT code, Au1's d orbitals hold 9.74 electrons, and dxy + dx²−y² − (dxz + dyz)/2 − dz² is +0.02, with z along the axis of Vzz; Au2's d orbitals hold 9.73 electrons, and dxy + dx²−y² − (dxz + dyz)/2 − dz² is +0.01, with z along the axis of Vzz. These counts move charge from anions to cations, so they compare only between sites with like neighbours, and to about 0.03 electron. A positive imbalance makes Vzz more positive, but uneven p orbitals, which aren't counted, often outweigh it.", "The isomer shift is against a source in Pt, from the density at the nucleus by a straight line that is fitted to the measured shifts of 12 sites. It misses those by nearly a fifth of their range, so the shift isn't given as a value."]}, "run_times": {"this_property": ["r²SCAN single point with electric field gradients (7 atoms, 3,750 k-points): 67 s on 16 vCPUs (Intel Xeon).", "r²SCAN single point with electric field gradients on a coarser k-mesh as a check (7 atoms, 1,728 k-points): 1.7 min on 4 vCPUs (Intel Xeon).", "r²SCAN single point (7 atoms, 784 k-points): 36 s on 4 vCPUs (AMD EPYC).", "Together these used 27 vCPU-minutes."]}}